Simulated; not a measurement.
{"property": "capture of carriers at a defect's level", "host": "3C-SiC", "formula": "SiC", "space_group": "F-43m", "defect": "B on a site of C", "symbol": "B_C", "level": "(+1/0)", "series": ["Capture at the levels of B_C in 3C-SiC", "Capture at the (+1/0) level of B_C in 3C-SiC, alone and with a neighbouring defect", "Capture at the (+1/0) level of defects on a site of C in 3C-SiC", "Capture at the (+1/0) level of B on a group-IV site, in several hosts"], "method": "Every value is calculated by DFT, and not measured, in our plane-wave PAW DFT code. Each is under its method's name: the screened hybrid HSE06; DD-r²SCAN, which is r²SCAN with a share of 1/ε∞ = 0.153 of unscreened exact exchange; the middle-range hybrid HISS; or plain r²SCAN, whose gap is too narrow. The cell has 216 sites, on r²SCAN's lattice, with a shifted 2×2×2 k-mesh and smooth cutoffs centred on 390 eV (HSE06, DD-r²SCAN, HISS and r²SCAN). Each charge's start came from a search of many sites, shapes and spins in r²SCAN and HSE06, on an earlier build. HSE06 relaxed those starts. To find two states that a downhill path joins, one charge's structure is then given the other charge and relaxed. Each method relaxed both states at those spins, and followed each along the line through the minima, with closed shells kept unpolarised. Lower electronic states were searched for at both minima's structures, and not at the other points. The points take a looser SCF tolerance than the default, which moved a test's energy by under 0.2 meV. Where the carrier leaves its orbital on the defect, the difference of the two curves is extended as a straight line. Levels have Kumagai and Oba's correction (Phys. Rev. B 89, 195205), and count from that method's own band edges. The ions beyond the cell are added, as a second vibration that a point charge displaces, to the relaxation energies, Huang–Rhys factors, light, barriers and cross-sections. Cross-sections follow Alkauskas, Yan and Van de Walle (Phys. Rev. B 90, 075202), on each method's anharmonic curves. All take HSE06's electron–phonon coupling with the bands within 26 meV of the edge, uncorrected for the cell's charge, and a point charge's Sommerfeld factor at HSE06's harmonic mean mass. That analysis is by our own code. There is no spin–orbit coupling, dispersion term, vibrational entropy or narrowing of the gap by vibrations.", "lab_check": {"result": "This kind missed most of the marks that were set before it was compared with measurements. Only its levels passed. The figures are HSE06's, mostly for Si, Ge and GaN, and no gate oxide or silicon nitride was checked.", "levels": "Passed in HSE06 and DD-r²SCAN, and missed in the other two. 55 of 57 were found, and missed by 0.13 eV on average (10% of the gap), and by up to 0.67. DD-r²SCAN's missed by 0.13, HISS's by 0.18 and r²SCAN's by 0.28. Differences within a host missed by 0.14 eV, which is 90% of their mean size, though those over 0.2 eV had the right sign in 93% of pairs. The only three in oxides (Ga₂O₃ and ZnO) were all about 0.4 eV too shallow (34 to 71% of their depth). HSE06's gaps of GaN and AlN are 8% too narrow, and the other hybrids' 5 to 16% too wide. Oxides' gaps may be further off.", "relaxation_energies": "Missed. 20 were too large by 0.17 eV on average (53% of the measured mean), as an offset and not a factor, and the other hybrids' were larger still. In GaN about 0.07 eV of that comes from how the measured ones are defined. Changes within a host were good to 28%, and those over 0.1 eV had the right sign in 96% of pairs. Ten phonon energies were 37% too low, largely as they leave out the ions beyond the cell.", "light": "Missed. All 16 energies were too low, by 0.45 eV on average (17%; DD-r²SCAN's missed by 12% and HISS's by 11%) and by up to 1.3 in ZnO, though changes over 0.2 eV within a host all had the right sign. Ten widths in GaN were within 11% on average, but their order was unreliable.", "cross_sections": "Missed badly. 30 of 44 got a value. The 16 that release under three times their relaxation energy were off by a median factor of 10, and by up to 10⁵. The other 14 were off by a median factor of about 6,000, and by up to 10¹⁰ or more, nearly all too low, as were all 7 at attractive centres.", "barriers": "Missed. The cross-sections' own had a value for only 11, which missed by 0.02 eV on average, or as much as their size. Of the 16 classical barriers on the curves, 8 were under 0.1 eV, and the rest were 0.12 to 2.3 eV. So a high barrier or a small cross-section here doesn't show that the real capture is slow."}, "known_error": "A random sample, of 69 levels of 25 defects, was repeated in HSE06 in a cell about twice as large, at one k-point. In gaps over 2 eV the levels moved by 0.3% of the gap on average, the relaxation energies by 1.5% of their mean and the barriers by 5% of theirs. In narrower gaps those were 1.3%, 7% and 27%, the last mostly in a few cases. Cross-sections typically moved under twofold, but at worst by over 10⁵ (in Ge). By the later, fuller set of those repeats, about one in nine distances between the minima, and one in seven Huang–Rhys factors, moved by 10% or more. Searching 26 crossings in all coordinates changed their barriers by about 20% of their mean, and lowered 5 by over 0.1 eV. In a small cell, VASP's HSE06 repeated 172 sums of the two relaxation energies to 0.3% of their mean in the wider gaps, and to 0.5% in the narrower. In one more it ended in another electronic state, and was 55% higher. A barrier that rests on an extended curve is rough. Searching 61 defects again, with three times the random moves, found a lower state at 7 of their 183 stable charges (4%).", "definitions": "Q is the mass-weighted distance along the straight line from the higher charge's minimum (x = 0) to the lower's (x = 1). A charge's relaxation energy is its energy at the other's structure above its own minimum. Its phonon energy is from the cell's curvature along Q about that minimum, and its Huang–Rhys factor counts the phonons in its relaxation. A barrier on the curves is the least classical energy at which the two states meet, with the carrier at its band's edge. Tunnelling or a crossing off the line can make a real activation energy far lower, and a repulsive centre's field adds to it. Marcus's is (released − λ)²/4λ, for the mean relaxation energy λ, where the two are within twofold. A capture is inverted if it releases more than the final charge's relaxation energy. Light's energies are vertical ones, between the level and that band's edge. They're given where they lie in the gap and both charges keep the carrier on the defect, and don't show that it glows. A width is at half height, for a Gaussian. It takes one vibration along the line for all those in the cell, and so is narrower than they would give wherever soft and stiff ones both take part. A cross-section is for direct capture by many phonons alone, into one final structure, and is the coefficient over √(3kT/m), with the density-of-states mass. It leaves out capture through excited or hydrogen-like states, other vibrations, Auger capture and light, so a real one can be far larger. The carrier is taken to be in its band, though many oxides trap holes by themselves. A host's atom between the sites, with an empty site beside it, has sometimes just swung aside by about 1 Å, with its bonds whole. A small v is a vacancy.", "notes_with_values_in_HSE06_unless_they_name_another_method": ["Some of these results are doubtful; see the notes after them."], "band_gap_eV": {"HSE06": 2.23, "DD-r²SCAN": 2.6, "HISS": 2.75, "r²SCAN": 1.72}, "level_above_valence_band_eV": {"HSE06": 0.17, "DD-r²SCAN": 0.3, "HISS": 0.33, "r²SCAN": -0.01}, "distance_between_the_minima_u½Å": {"HSE06": 0.8, "DD-r²SCAN": 0.8, "HISS": 0.89, "r²SCAN": 0.86}, "longest_move_of_an_atom_Å": {"HSE06": 0.08, "DD-r²SCAN": 0.08, "HISS": 0.1, "r²SCAN": 0.08}, "part_of_each_relaxation_energy_from_ions_beyond_the_cell_eV": 0.08, "states": [{"charge": 1, "net_spin_μB": 2, "structure_in_HSE06": "One B lies on a 4-fold site of C, with 4 Si at 1.93 to 2.03 Å.", "relaxation_is_a_rough_one_from_an_extended_curve_in": "HSE06 and r²SCAN", "relaxation_energy_eV": {"HSE06": 0.29, "DD-r²SCAN": 0.3, "HISS": 0.4, "r²SCAN": 0.13}, "phonon_energy_meV": {"HSE06": 54, "DD-r²SCAN": 55, "HISS": 59, "r²SCAN": 38}, "Huang_Rhys_factor": {"HSE06": 4.6, "DD-r²SCAN": 4.6, "HISS": 6.1, "r²SCAN": 1.9}}, {"charge": 0, "net_spin_μB": 1, "structure_in_HSE06": "One B lies on a 4-fold site of C, with 4 Si at 1.93 to 2.04 Å.", "relaxation_energy_eV": {"HSE06": 0.38, "DD-r²SCAN": 0.39, "HISS": 0.51, "r²SCAN": 0.23}, "phonon_energy_meV": {"HSE06": 65, "DD-r²SCAN": 66, "HISS": 70, "r²SCAN": 55}, "Huang_Rhys_factor": {"HSE06": 5.3, "DD-r²SCAN": 5.4, "HISS": 6.8, "r²SCAN": 3.4}}], "electron_capture": {"reaction": "B_C(+1) + e⁻ → B_C(0)", "centre": "attractive", "energy_released_eV": {"HSE06": 2.06, "DD-r²SCAN": 2.3, "HISS": 2.42, "r²SCAN": 1.74}, "barrier_rests_on_an_extended_curve_in": "HSE06, DD-r²SCAN, HISS and r²SCAN", "barrier_on_the_curves_eV": {"r²SCAN": "over 2.5"}, "Marcus's_barrier_eV": {"HSE06": 2.19, "DD-r²SCAN": "over 2.5", "HISS": 2.15, "r²SCAN": "over 2.5"}, "emitted_light_eV": {"HSE06": 1.68, "DD-r²SCAN": 1.91, "HISS": 1.92, "r²SCAN": 1.51}, "its_width_at_0_K_eV": {"HSE06": 0.4, "DD-r²SCAN": 0.39, "HISS": 0.47, "r²SCAN": 0.29}, "absorbed_light_that_frees_the_carrier_eV": {"DD-r²SCAN": 2.6}, "no_cross_section": "No usable electron–phonon coupling was obtained."}, "hole_capture": {"reaction": "B_C(0) + h⁺ → B_C(+1)", "centre": "neutral", "energy_released_eV": {"HSE06": 0.17, "DD-r²SCAN": 0.3, "HISS": 0.33, "r²SCAN": -0.01}, "barrier_rests_on_an_extended_curve_in": "HSE06 and r²SCAN", "barrier_on_the_curves_eV": {"HSE06": 0.02, "DD-r²SCAN": 0.0, "HISS": 0.0, "r²SCAN": 0.04}, "Marcus's_barrier_eV": {"HSE06": 0.02, "DD-r²SCAN": 0.0, "HISS": 0.01, "r²SCAN": 0.05}, "absorbed_light_that_frees_the_carrier_eV": {"HSE06": 0.55, "DD-r²SCAN": 0.7, "HISS": 0.83, "r²SCAN": 0.22}, "no_cross_section": "No usable electron–phonon coupling was obtained."}, "agreement_between_methods": {"the_level_lies": {"in the gap's lower half": "HSE06, DD-r²SCAN and HISS", "outside the gap": "r²SCAN"}, "the_lower_barrier_on_the_curves_is": {"the hole's": "HSE06, DD-r²SCAN, HISS and r²SCAN"}, "the_electron's_capture_is": {"inverted": "HSE06, DD-r²SCAN, HISS and r²SCAN"}, "the_hole's_capture_is": {"not inverted": "HSE06, HISS and r²SCAN", "inverted": "DD-r²SCAN"}, "range_of_λ_among_the_hybrids_as_percent_of_its_mean": 30}, "atoms_in_HSE06": {"orbital_that_takes_the_carrier": "By Löwdin's projections at x = 0.5 and one k-point, which can make like atoms differ, it has 28% on B1 (mostly p), 7% on Si3 (mostly p), 7% on Si2 (mostly p), 6% on C4 (mostly p) and 6% on C1 (mostly p), and 8% on the half of the atoms that is furthest from the defect.", "bonds_and_near_distances_that_change_most_Å_from_+1_to_0": ["Si3–B1 2.026 → 1.932", "Si2–B1 2.024 → 1.932", "Si6–C4 1.906 → 1.869", "Si5–C1 1.905 → 1.869", "C3–Si3 1.876 → 1.909", "C2–Si2 1.877 → 1.908"], "columns": "atom | place at x = 0, in Å from the defect's middle | move to x = 1, in Å | moments at x = 0 and 1, in μB | Bader charges likewise", "nearest_atoms": ["B1 | 0.00 0.00 0.00 | -0.08 0.00 0.00 | 0.48 0.25 | -2.09 -2.43", "Si1 | 1.11 1.11 -1.11 | 0.00 -0.04 0.04 | 0.05 0.04 | 2.74 2.71", "Si2 | -1.21 -1.21 -1.09 | 0.05 0.01 0.01 | 0.14 0.04 | 2.66 2.71", "Si3 | -1.21 1.09 1.21 | 0.05 -0.01 -0.01 | 0.14 0.04 | 2.66 2.71", "Si4 | 1.09 -1.21 1.21 | 0.00 0.04 -0.03 | 0.14 0.16 | 2.66 2.60", "C1 | -0.03 -2.22 -2.14 | -0.01 -0.03 -0.03 | 0.07 0.00 | -2.79 -2.86", "C2 | -2.22 -0.03 -2.14 | -0.01 -0.01 -0.01 | 0.07 0.04 | -2.79 -2.81", "C3 | -2.22 2.14 0.03 | -0.01 0.01 0.01 | 0.07 0.04 | -2.79 -2.81", "C4 | -0.03 2.14 2.22 | -0.01 0.03 0.03 | 0.07 0.00 | -2.79 -2.86", "Si5 | -1.14 -3.32 -3.24 | 0.01 0.00 -0.01 | 0.02 0.00 | 2.85 2.86", "Si6 | -1.14 3.24 3.32 | 0.01 0.00 0.00 | 0.02 0.00 | 2.85 2.86"]}, "curves_in_HSE06": {"columns": "x | Q in u½Å | the cell's energy in eV above its own minimum, of B_C(+1) | of B_C(0). Brackets mark a point that the curve leaves out, as one charge's electrons are changing their state there or before it, and a dash one that wasn't obtained.", "points": ["-3.32 | -2.65 | 2.591 | –", "-2.44 | -1.95 | 1.398 | –", "-1.61 | -1.29 | 0.606 | –", "-0.80 | -0.64 | 0.148 | (0.685)", "0.00 | 0.00 | 0.000 | 0.304", "0.25 | 0.20 | 0.014 | 0.174", "0.50 | 0.40 | 0.054 | 0.079", "0.75 | 0.60 | 0.118 | 0.020", "1.00 | 0.80 | (0.202) | 0.000", "1.66 | 1.33 | (0.443) | 0.151", "2.32 | 1.85 | – | 0.613", "2.96 | 2.37 | – | 1.408", "3.64 | 2.91 | – | 2.605"]}, "host_crystal": {"primitive_cell_Å": ["2.1783 -2.1783 0.0000", "-2.1783 0.0000 -2.1783", "2.1783 2.1783 0.0000"], "supercell_matrix": [[-3, 0, 3], [-3, 0, -3], [-3, -6, -3]], "nearest_image_Å": 13.1, "means_over_directions_in_r²SCAN": {"optical_permittivity": 6.55, "static_permittivity": 9.86, "mean_longitudinal_optical_phonon_meV": 121}, "masses_of_one_band_and_valley_in_HSE06": {"electron": {"density_of_states": 0.32, "harmonic_mean": 0.28}, "hole": {"density_of_states": 1.7, "harmonic_mean": 0.46}}}, "notes_on_the_results": {"notes_with_values_in_HSE06_unless_they_name_another_method": ["In r²SCAN the level lies outside the gap, so one of the two charges would give up its carrier to a band."]}, "run_times": ["HSE06 relaxation and search for lower electronic states in our DFT code, 3 runs (216 atoms): 33 to 45 s each on one H100.", "HSE06 in our DFT code: both charges' relaxations, the points of both curves, and the searches for lower electronic states (216 atoms): 362 s on one H100.", "HSE06 relaxation of the perfect supercell, and band edges in the primitive cell, in our DFT code (216 atoms): 14 s on one H200.", "HSE06 electron–phonon couplings with the band edges in our DFT code (216 atoms): 109 s on one H100.", "DD-r²SCAN in our DFT code: both charges' relaxations, the points of both curves, and the searches for lower electronic states (216 atoms): 515 s on one H100.", "DD-r²SCAN relaxation of the perfect supercell, and band edges in the primitive cell, in our DFT code (216 atoms): 19 s on one H200.", "HISS in our DFT code: both charges' relaxations, the points of both curves, and the searches for lower electronic states (216 atoms): 429 s on one H100.", "HISS relaxation of the perfect supercell, and band edges in the primitive cell, in our DFT code (216 atoms): 27 s on one H200.", "r²SCAN in our DFT code: both charges' relaxations, the points of both curves, and the searches for lower electronic states (216 atoms): 1,514 s on 32 vCPUs (AMD EPYC).", "r²SCAN relaxation of the perfect supercell, and band edges in the primitive cell, in our DFT code (216 atoms): 22 s on 32 vCPUs (AMD EPYC)."]}